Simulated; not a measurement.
{"formula": "MoNi4Pt3", "space_group": "I4/mmm", "property": "orbital make-up of the electronic states", "method": {"name": "r²SCAN, with Löwdin's projections of the states", "program": "our DFT code", "known_error": "In our tests on 61 crystals, our DFT code and VASP agreed within 0.05 eV on a centre and 1 point on a share nine times in ten, but another choice of orbitals often changes a share by 10 to 60% of itself, and typically moves a centre by 0.1 eV, or by 0.3 for an early metal's d and 0.7 for a metal's p."}, "notes": ["Our DFT code projects the states on free atoms' orbitals, made orthogonal by Löwdin's method, and our own script averages over energy, so counts and shares are approximate.", "A shell's centre is the mean energy of the middle 80% of its filled states, over all its element's atoms, and its marks are the means around their 10% and 90% points. Its count includes its share of the bonds, so a formally empty shell has one too.", "Energies are from the Fermi level, and states are counted down to −12 eV, or −17 for Mo 4d. A shell may have gaps between its marks, so its centre is a mean and needn't be a level. Weight in a distant band can pull a mark far out, and the centre too.", "Densities of states are of both spins, and are converged to about 5%, except beside narrow peaks and in dips. Those at the Fermi level are averaged over about 0.1 eV, so beside a steep edge they take in its tail.", "The rest of the states lies in shells that aren't named, such as most elements' outer s, or in no orbital, as between the atoms. Most metals' empty p shells aren't projected on, so their neighbours' counts and shares take in part of that weight.", "These states are calculated without spin–orbit coupling, which would split Pt 5d."], "caution": "The crystal's structure or ground state is in some doubt; see the notes after the results.", "structure": {"cell": {"a": 3.815, "c": 14.198}, "sites": [["Mo", "2a", 0, 0, 0], ["Ni", "8g", 0, 0.5, 0.1217], ["Pt", "2b", 0, 0, 0.5], ["Pt", "4e", 0, 0, 0.2524]], "relaxed_in": "r²SCAN", "starting_structure": "a calculated one from the Alexandria database"}, "values": {"filled_shells": {"Mo 4d": {"electrons_per_atom": 5.3, "centre_eV": -3.48, "lower_mark_eV": -6.2, "upper_mark_eV": -0.7}, "Ni 3d": {"electrons_per_atom": 8.8, "centre_eV": -2.06, "lower_mark_eV": -4.3, "upper_mark_eV": -0.7}, "Pt 5d": {"electrons_per_atom": 9.0, "centre_eV": -3.93, "lower_mark_eV": -6.1, "upper_mark_eV": -1.0}}, "states_at_the_fermi_level_per_eV_per_atom": 0.93, "mean_states_per_eV_per_atom_in_ranges_from_the_fermi_level": {"−1.5 to 0 eV": 1.45, "−0.3 to 0 eV": 0.73, "0 to 0.3 eV": 1.03, "0 to 1.5 eV": 0.83}, "shares_at_the_fermi_level_percent": {"Ni 3d": 46, "Pt 5d": 22, "Mo 4d": 22, "the rest": 10}, "states_at_the_fermi_level_per_eV_per_atom_of_its_element": {"Mo 4d": 1.61, "Ni 3d": 0.85, "Pt 5d": 0.54}}, "ground_state": {"method": "r²SCAN", "program": "our DFT code", "energy_above_hull_meV_per_atom": 84, "magnetic_order": "antiferromagnetic", "kind_of_order_is_decided_in_this_method": false}, "notes_on_the_results": {"notes": ["Within 1.5 eV of the Fermi level the density of states, per eV and atom and averaged over about 0.1 eV, is highest (2.09) at −1.40 eV. Within 1.5 eV of the Fermi level it is lowest (0.23) at +1.40 eV.", "The remaining notes are on the crystal's structure and ground state.", "The magnetic order is undecided, since the lowest states are too close to rank with confidence. DFT often gives a metal weak moments that the real one lacks, so this one's may not be real."]}, "run_times": {"this_property": ["Our DFT code, r²SCAN single point with density of states (8 atoms, 10×10×10 k-mesh, 18×18×18 k-mesh for the density of states, spin-polarised): 1.8 min on 16 vCPUs (AMD EPYC)."]}}